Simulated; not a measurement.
{"subject": "A step of wet etching: the Si–O bond of Si(OH)₃–OSi(OH)F₂, attacked in water by OH⁻, with 3 further water molecules", "context": "The cluster is a free molecule that stands for one site of SiO₂, with no lattice to hold it. The etchant is met in TMAH, KOH and ammonia baths. Clusters and etchants are crossed systematically, so this needn't be a workable etch, and one step's rate isn't a film's etch rate.", "cluster_smiles": "O[Si](F)(F)[O:2][Si:1](O)(O)O", "etchant_smiles": "[OH-:3]", "numbered_atoms": "1 is the centre, 2 leaves it, and 3 or an atom like it attacks. Protons on N, O, S and halogens are free to move, so the names are of the starting forms.", "total_charge": -1, "method": {"search": "A learned potential (OrbMol-v2), with a correction for the solvent that we fitted to DFT, searched at random for the complexes, intermediates and saddles, with protons passing directly or by way of the other molecules. It kept only paths on which the named etchant breaks the named bond, though a water may bind the centre too, and which leave the cluster's other bonds whole. So an attack by another of the molecules, on another bond or on a capping group may be faster. Most of that search ran on a quicker network that we taught to copy the potential, which then refined the lowest. All structures are closed shells, so no path by way of radicals, or of the solid's own electrons and holes, was searched.", "structures_and_vibrations": "B3LYP-D4 in PySCF, in a C-PCM continuum of water with SMD's radii (but at least 2 Å for metals), then converged the lowest candidates, followed each saddle downhill to both its ends by relaxations in short steps, and gave the vibrations, by differences of its forces. Its basis is def2-SVP on H to F, and def2-TZVP on heavier atoms without the main groups' f functions, with diffuse functions on N, chalcogens and halogens. Every structure, vibration and energy here is from DFT or beyond. ", "energies": "Final energies are single points by PySCF, in the def2-TZVPD basis with density fitting, in SMD's continuum of water at 25 °C, with SMD18's radii for Br and I and at least 2 Å for each metal. Elements past Kr have def2's scalar-relativistic core potentials, and there is no other relativity, no spin–orbit coupling and no counterpoise correction. The second continuum is C-PCM, with 1.2 times the van der Waals radii (1.32 Å for H, and at least 2.4 Å for metals) and no surface tensions. The values in a vacuum are on the same structures. There most ions with two or more negative charges don't bind their last electrons, which only the basis holds in. CCSD(T) is a composite estimate of its basis limit in a vacuum, with ωB97M-V's solvation energy added: Hartree–Fock in quadruple zeta, MP2's correlation extrapolated from triple and quadruple zeta (both by PySCF), and Psi4's DLPNO-CCSD(T) less its local MP2 in triple zeta, with its normal cut-offs, but for a tight one on pairs and looser ones on triples. The bases are jun-cc-pV(n+d)Z for H, B to F and Al to Cl, cc-pwCVnZ for the d block, and aug-cc-pwCVnZ less its highest diffuse shell for the heavier p block, with core potentials from Cu on. The d block's outer cores and the heavier p block's d shells are correlated, and other cores are frozen. On 14 small reactions of ours, the local approximation was 0.014 eV (0.6% of their mean size) from canonical CCSD(T) on average, and at most 0.04 eV (3%), and bound every complex a little too weakly.", "charges_and_bond_orders": "Charges, Wiberg's bond orders (both in intrinsic atomic orbitals) and frontier levels are ωB97M-V's in SMD. Atoms are numbered by their lines in that point's own structure, and angles are in degrees.", "free_energies": "A free energy adds to each method's energy the zero-point and thermal terms of a rigid rotor and harmonic oscillator, with Grimme's free-rotor entropy for soft modes, at 1 mol/L. Each state is the lowest arrangement that was found for it, with no symmetry number or entropy of conformers, so values are for one bond. Changes of conformer and of hydrogen bonds, the moves of protons away from an intermediate's centre or within the reactants' and products' complexes, and a metal's uptake of water are all taken to be fast.", "barriers_and_rates": "The barrier is the largest rise in free energy along the path, from the separate reactants, their complex, or any intermediate that is reached before that rise's top. B3LYP-D4, with estimated thermal terms, judges which minima off the path are so reached. But where such a minimum seemed deep enough to raise the barrier, and its way in lay within about 30 kJ/mol of that top, ωB97M-V at 25 °C settles it for all methods. Every method's barrier is along the path that is lowest by ωB97M-V, which needn't be its own lowest. Rates are Eyring's, with no tunnelling or recrossing. The continuum is that of pure water at 25 °C at every temperature, which is a rough stand-in for a hot or concentrated bath, and its own entropy is counted in the energy. Bringing molecules together costs a gas's entropy here, so a barrier from the separate reactants probably grows too fast with temperature, by roughly 15 kJ/mol in 100 K, and these rates give no reliable activation energy."}, "known_errors": "These calculations missed their check against measurements, in every method. On 31 measured rates of molecules in water, ωB97M-V's barriers are 13 kJ/mol (17%) off on average, which is over a hundredfold in rate. It orders 49 of 53 clearly different pairs of molecules' rates rightly, but its differences are about as far off as the measured ones are large. Against 19 etch rates of Si, Ge and their compounds, each taken as one site's barrier, it's 27 kJ/mol (30%) off, and orders only 16 of 21 clear pairs rightly, so it doesn't predict selectivities. Its 22 activation energies are 30 kJ/mol (51%) too low on average. No molecule tested an oxidation, fluoride's attack on Si, or any bond of Si or Ge but Si–O, and nothing tested HfO₂, ZrO₂, a low-k film or any III–V compound but AlN. For Si–O bonds, ωB97M-V's barriers are 13 kJ/mol (19%) too high on average for four methylsiloxanes with H₃O⁺ and OH⁻, but 30 (30%) too low against six etch rates of silica. Water's own path also runs in such a bath, so a barrier above water's doesn't mean that this etchant slows the step. In our own tests, three new searches in place of the one, with an earlier and less thorough way of following them up, moved 102 barriers by 4 kJ/mol (6%) on average, 13 of them by over 10, and by at most 26. Converging and vibrating the structures again in a triple-zeta basis on every atom moved 21 smaller cases' barriers by 1.2 kJ/mol (1.4%) on average, and by at most 4. The forces leave out the grid's response. Adding it, on a finer grid, moved 34 structures' free energies by 0.3 kJ/mol on average (0.4% of a typical barrier), and by at most 3.", "separate_reactants": {"about": "The zero of every level is the cluster alone at 1 mol/L, and the etchant together with its waters at 1 mol/L, each in the continuum.", "cluster": {"centre": "Si2", "centre's_charge": 1.98, "centre's_neighbours": [{"atoms": "Si2–O5", "group": "O(Si), which leaves", "length_ang": 1.635, "bond_order": 0.66, "charge": -1.03, "hydrogen_bonds_accepted": 0}, {"atoms": "Si2–O1", "group": "OH", "length_ang": 1.626, "bond_order": 0.77, "charge": -0.91, "hydrogen_bonds_accepted": 0, "angle_from_the_leaving_atom": 111}, {"atoms": "Si2–O3", "group": "OH", "length_ang": 1.626, "bond_order": 0.77, "charge": -0.91, "hydrogen_bonds_accepted": 0, "angle_from_the_leaving_atom": 111}, {"atoms": "Si2–O4", "group": "OH", "length_ang": 1.631, "bond_order": 0.76, "charge": -0.91, "hydrogen_bonds_accepted": 0, "angle_from_the_leaving_atom": 104}], "highest_filled_eV": -11.676, "lowest_empty_eV": 0.455}, "etchant_with_its_waters": {"molecules": "OH⁻ + 3 H₂O", "highest_filled_eV": -9.85}}, "mechanism": "associative: the centre takes a new group, and the bond breaks afterwards", "lowest_path_found": [{"point": "the reactants' complex", "molecules": "Si₂H₃O₅F₂⁻ + 4 H₂O", "free_energy_at_25_C_kJ_per_mol": {"ωB97M-V": -51.2, "PBE0-D3(BJ)": -53.6, "r²SCAN-D4": -57.6, "LC-ωPBE-D3(BJ)": -44.2, "ωB97M-V in C-PCM": -57.8}, "energy_without_thermal_terms_by_ωB97M-V_kJ_per_mol": -138.0, "centre": "Si6", "centre's_charge": 1.95, "centre's_neighbours": [{"atoms": "Si6–O5", "group": "O(Si), which leaves", "length_ang": 1.638, "bond_order": 0.69, "charge": -1.03, "hydrogen_bonds_accepted": 0}, {"atoms": "Si6–O7", "group": "OH", "length_ang": 1.63, "bond_order": 0.76, "charge": -0.93, "hydrogen_bonds_accepted": 1, "angle_from_the_leaving_atom": 110}, {"atoms": "Si6–O8", "group": "OH", "length_ang": 1.628, "bond_order": 0.77, "charge": -0.95, "hydrogen_bonds_accepted": 0, "angle_from_the_leaving_atom": 111}, {"atoms": "Si6–O9", "group": "OH", "length_ang": 1.636, "bond_order": 0.75, "charge": -0.92, "hydrogen_bonds_accepted": 0, "angle_from_the_leaving_atom": 109}]}, {"point": "saddle 1", "what": "Between the two ends of its descents, Si6–O12 forms, H14 moves from O10 to O1 and H22 moves from O12 to O10.", "unstable_mode_per_cm": "377i", "that_mode_mostly_changes": ["O12–H22", "O10–H22"], "free_energy_at_25_C_kJ_per_mol": {"ωB97M-V": 18.5, "PBE0-D3(BJ)": 14.2, "r²SCAN-D4": 6.0, "LC-ωPBE-D3(BJ)": 20.4, "ωB97M-V in C-PCM": 15.7}, "energy_without_thermal_terms_by_ωB97M-V_kJ_per_mol": -68.6, "centre": "Si6", "centre's_charge": 1.88, "centre's_neighbours": [{"atoms": "Si6–O5", "group": "O(Si), which leaves", "length_ang": 1.678, "bond_order": 0.63, "charge": -1.03, "hydrogen_bonds_accepted": 0}, {"atoms": "Si6–O7", "group": "OH", "length_ang": 1.696, "bond_order": 0.66, "charge": -0.89, "hydrogen_bonds_accepted": 1, "angle_from_the_leaving_atom": 115}, {"atoms": "Si6–O8", "group": "OH", "length_ang": 1.751, "bond_order": 0.6, "charge": -0.96, "hydrogen_bonds_accepted": 0, "angle_from_the_leaving_atom": 93}, {"atoms": "Si6–O9", "group": "OH", "length_ang": 1.683, "bond_order": 0.7, "charge": -0.93, "hydrogen_bonds_accepted": 0, "angle_from_the_leaving_atom": 120}, {"atoms": "Si6–O12", "group": "OH", "length_ang": 1.835, "bond_order": 0.47, "charge": -0.81, "hydrogen_bonds_accepted": 1, "angle_from_the_leaving_atom": 93}], "other_changing_bonds": [{"atoms": "O1–H14", "length_ang": 1.496, "bond_order": 0.21}, {"atoms": "O10–H14", "length_ang": 1.042, "bond_order": 0.63}, {"atoms": "O10–H22", "length_ang": 1.14, "bond_order": 0.49}, {"atoms": "O12–H22", "length_ang": 1.29, "bond_order": 0.35}]}, {"point": "intermediate 1", "what": "an adduct", "molecules": "Si₂H₅O₆F₂⁻ + 3 H₂O", "free_energy_at_25_C_kJ_per_mol": {"ωB97M-V": -24.2, "PBE0-D3(BJ)": -18.9, "r²SCAN-D4": -24.4, "LC-ωPBE-D3(BJ)": -17.6, "ωB97M-V in C-PCM": -31.1}, "energy_without_thermal_terms_by_ωB97M-V_kJ_per_mol": -113.8, "centre": "Si6", "centre's_charge": 1.87, "centre's_neighbours": [{"atoms": "Si6–O5", "group": "O(Si), which leaves", "length_ang": 1.786, "bond_order": 0.5, "charge": -1.04, "hydrogen_bonds_accepted": 0}, {"atoms": "Si6–O7", "group": "OH", "length_ang": 1.685, "bond_order": 0.69, "charge": -0.93, "hydrogen_bonds_accepted": 0, "angle_from_the_leaving_atom": 90}, {"atoms": "Si6–O8", "group": "OH", "length_ang": 1.686, "bond_order": 0.68, "charge": -0.92, "hydrogen_bonds_accepted": 0, "angle_from_the_leaving_atom": 89}, {"atoms": "Si6–O9", "group": "OH", "length_ang": 1.775, "bond_order": 0.55, "charge": -0.91, "hydrogen_bonds_accepted": 1, "angle_from_the_leaving_atom": 178}, {"atoms": "Si6–O10", "group": "OH", "length_ang": 1.703, "bond_order": 0.64, "charge": -0.89, "hydrogen_bonds_accepted": 1, "angle_from_the_leaving_atom": 88}]}, {"point": "saddle 2", "what": "Between the two ends of its descents, Si6–O5 breaks.", "unstable_mode_per_cm": "174i", "that_mode_mostly_changes": ["O5–Si6"], "free_energy_at_25_C_kJ_per_mol": {"ωB97M-V": -3.2, "PBE0-D3(BJ)": 3.2, "r²SCAN-D4": -3.0, "LC-ωPBE-D3(BJ)": 6.7, "ωB97M-V in C-PCM": -10.1}, "energy_without_thermal_terms_by_ωB97M-V_kJ_per_mol": -89.5, "centre": "Si6", "centre's_charge": 1.9, "centre's_neighbours": [{"atoms": "Si6–O5", "group": "O(Si), which leaves", "length_ang": 2.258, "bond_order": 0.23, "charge": -1.06, "hydrogen_bonds_accepted": 1}, {"atoms": "Si6–O7", "group": "OH", "length_ang": 1.659, "bond_order": 0.73, "charge": -0.92, "hydrogen_bonds_accepted": 0, "angle_from_the_leaving_atom": 80}, {"atoms": "Si6–O8", "group": "OH", "length_ang": 1.688, "bond_order": 0.66, "charge": -0.95, "hydrogen_bonds_accepted": 0, "angle_from_the_leaving_atom": 175}, {"atoms": "Si6–O9", "group": "OH", "length_ang": 1.671, "bond_order": 0.67, "charge": -0.88, "hydrogen_bonds_accepted": 1, "angle_from_the_leaving_atom": 81}, {"atoms": "Si6–O13", "group": "OH", "length_ang": 1.646, "bond_order": 0.75, "charge": -0.93, "hydrogen_bonds_accepted": 0, "angle_from_the_leaving_atom": 85}]}, {"point": "the products' complex", "molecules": "SiHO₂F₂⁻ + SiH₄O₄ + 3 H₂O", "free_energy_at_25_C_kJ_per_mol": {"ωB97M-V": -42.2, "PBE0-D3(BJ)": -47.8, "r²SCAN-D4": -49.2, "LC-ωPBE-D3(BJ)": -37.0, "ωB97M-V in C-PCM": -47.7}, "energy_without_thermal_terms_by_ωB97M-V_kJ_per_mol": -124.2, "centre": "Si6", "centre's_charge": 1.93, "centre's_neighbours": [{"atoms": "Si6–O5", "group": "O(Si), which leaves", "length_ang": 3.669, "bond_order": 0, "charge": -1.08, "hydrogen_bonds_accepted": 2}, {"atoms": "Si6–O7", "group": "OH", "length_ang": 1.636, "bond_order": 0.75, "charge": -0.95, "hydrogen_bonds_accepted": 0}, {"atoms": "Si6–O8", "group": "OH", "length_ang": 1.628, "bond_order": 0.78, "charge": -0.96, "hydrogen_bonds_accepted": 0}, {"atoms": "Si6–O9", "group": "OH", "length_ang": 1.642, "bond_order": 0.73, "charge": -0.92, "hydrogen_bonds_accepted": 0}, {"atoms": "Si6–O10", "group": "OH", "length_ang": 1.64, "bond_order": 0.75, "charge": -0.95, "hydrogen_bonds_accepted": 0}]}], "barrier": {"at_25_C_kJ_per_mol": {"ωB97M-V": 69.7, "PBE0-D3(BJ)": 67.8, "r²SCAN-D4": 63.6, "LC-ωPBE-D3(BJ)": 64.6, "ωB97M-V in C-PCM": 73.5}, "range_over_the_methods_kJ_per_mol": 9.9, "that_range_as_percent_of_ωB97M-V's_barrier": 14, "by_ωB97M-V_it_runs": "from the reactants' complex to saddle 1", "its_parts_by_ωB97M-V_kJ_per_mol": {"energy_in_a_vacuum": 58.8, "the_continuum": 10.5, "zero_point_energy": -5.1, "thermal_enthalpy": -4.7, "minus_T_times_entropy": 10.1}, "the_same_rise_by_the_structures'_B3LYP-D4_kJ_per_mol": 78.5}, "rates": [{"celsius": 25, "barrier_by_ωB97M-V_kJ_per_mol": 69.7, "log10_of_the_rate_per_second_with_1_mol_per_L_of_etchant": {"ωB97M-V": 0.6, "PBE0-D3(BJ)": 0.9, "r²SCAN-D4": 1.7, "LC-ωPBE-D3(BJ)": 1.5, "ωB97M-V in C-PCM": -0.1}, "log10_of_the_dilute_rate_constant_from_the_separate_reactants_by_ωB97M-V_L_per_mol_s": 9.6}, {"celsius": 80, "barrier_by_ωB97M-V_kJ_per_mol": 71.4, "log10_of_the_rate_per_second_with_1_mol_per_L_of_etchant": {"ωB97M-V": 2.3, "PBE0-D3(BJ)": 2.6, "r²SCAN-D4": 3.2, "LC-ωPBE-D3(BJ)": 3.1, "ωB97M-V in C-PCM": 1.7}}], "net_reaction": {"about": "That bond's reaction with the neutral reagent, between separate molecules in the continuum with no explicit water, each at 1 mol/L but for water, which is pure. Against eight measured equilibria, ωB97M-V's net reactions are 28 kJ/mol (109%) too favourable for the four in which HF replaces a borate's OH, and 6 (47%) off on average for the rest.", "smiles": "O + O[Si](O)(O)O[Si](O)(F)F >> O[Si](O)(F)F + O[Si](O)(O)O", "free_energy_at_25_C_kJ_per_mol": {"ωB97M-V": -2.6, "PBE0-D3(BJ)": -2.1, "r²SCAN-D4": -2.9, "LC-ωPBE-D3(BJ)": -0.9, "CCSD(T)": -0.2, "ωB97M-V in C-PCM": -1.6}, "energy_without_thermal_terms_by_ωB97M-V_kJ_per_mol": 17.3}, "other_saddles_or_held_points": {"about": "These are the structures' own B3LYP-D4 energies, with no thermal terms, above the reactants' complex. None is on the paths above.", "list": [{"between": ["the reactants' complex", "an adduct"], "is_a_saddle": true, "energy_kJ_per_mol": 66.3, "changing_bonds_ang": ["Si–O 2.23"]}]}, "starts_in_the_search": 10066, "series": ["Si(OH)₃ bound to another Si through O, in which what changes is the group that leaves", "Si(OH)₃–OSi(OH)F₂ with each etchant"], "structures_ang": {"the separate cluster": ["O -1.873 1.685 -0.777", "Si -0.954 0.345 -0.823", "O -0.607 0.201 -2.406", "O -1.655 -0.974 -0.166", "O 0.406 0.544 0.062", "Si 1.476 0.082 1.145", "O 1.828 -1.475 0.961", "F 0.938 0.383 2.619", "F 2.775 0.997 1.005", "H -2.226 1.993 0.071", "H -0.064 -0.541 -2.711", "H -2.493 -1.302 -0.526", "H 2.450 -1.937 1.546"], "the reactants' complex": ["O 1.198 -0.856 1.561", "Si 0.776 -2.056 0.652", "F -0.431 -2.938 1.271", "F 1.940 -3.169 0.482", "O 0.300 -1.703 -0.864", "Si 0.177 -0.507 -1.976", "O -1.013 0.519 -1.544", "O 1.593 0.279 -2.141", "O -0.228 -1.151 -3.424", "O -0.766 0.757 2.261", "O -0.185 2.626 0.271", "O -2.592 -0.185 0.468", "O 2.289 1.254 0.264", "H -0.880 0.793 3.222", "H -1.665 0.230 -0.840", "H 1.961 0.675 -1.300", "H 0.411 -1.726 -3.870", "H 0.002 0.132 2.083", "H -0.447 2.110 1.066", "H -0.484 2.060 -0.468", "H -3.420 0.318 0.500", "H -2.041 0.165 1.214", "H 1.543 1.892 0.311", "H 1.962 0.480 0.800"], "saddle 1": ["O 0.713 -0.940 2.002", "Si 0.931 -1.837 0.728", "F 0.154 -3.257 0.849", "F 2.473 -2.321 0.604", "O 0.561 -1.219 -0.709", "Si -0.552 -0.408 -1.667", "O -0.620 1.271 -1.439", "O 0.557 -0.289 -3.016", "O -1.627 -1.288 -2.617", "O -1.441 0.375 1.864", "O -0.301 2.601 0.974", "O -1.848 -0.481 -0.370", "O 1.982 1.448 2.038", "H -0.564 -0.161 2.039", "H -0.051 1.734 -2.071", "H 1.470 -0.107 -2.754", "H -1.247 -1.512 -3.479", "H -1.119 1.306 1.673", "H 0.587 2.310 1.294", "H -0.385 2.195 0.078", "H -2.321 -1.325 -0.339", "H -1.695 -0.018 0.825", "H 2.759 1.389 1.462", "H 1.584 0.534 2.032"], "intermediate 1": ["O 1.047 -2.717 0.945", "Si -0.472 -2.587 1.470", "F -1.379 -3.559 0.559", "F -0.560 -3.322 2.905", "O -1.080 -1.136 1.616", "Si -1.314 0.299 0.579", "O -2.842 0.539 1.245", "O -1.026 -0.671 -0.770", "O -1.554 1.696 -0.491", "O 0.022 1.017 1.353", "O 0.487 2.312 -2.107", "O 2.280 -0.419 0.688", "O 2.282 0.253 -1.976", "H 1.572 -1.863 0.821", "H -3.047 -0.111 1.932", "H -1.093 -0.192 -1.608", "H -1.988 2.453 -0.074", "H 0.197 1.910 1.023", "H -0.295 2.119 -1.516", "H 0.114 2.408 -2.996", "H 2.342 -0.197 -0.274", "H 1.542 0.154 1.010", "H 3.127 0.611 -2.285", "H 1.640 1.006 -2.049"], "saddle 2": ["O 1.584 0.539 -2.168", "Si 0.161 1.258 -1.871", "F 0.432 2.840 -1.654", "F -0.591 1.268 -3.305", "O -0.757 0.650 -0.744", "Si -0.686 1.097 1.468", "O -1.809 2.222 0.997", "O -0.566 1.548 3.091", "O 0.930 1.324 1.109", "O 0.969 -3.063 -0.046", "O 2.445 -0.725 0.003", "O -1.380 -1.872 -0.773", "O -1.186 -0.459 1.657", "H 1.927 -0.092 0.548", "H -2.049 2.112 0.064", "H -1.401 1.590 3.577", "H 1.425 1.717 1.845", "H 0.096 -2.743 -0.376", "H 1.937 -1.572 0.026", "H 1.982 0.019 -1.409", "H -1.197 -0.903 -0.956", "H -2.215 -2.096 -1.209", "H 1.302 -3.650 -0.741", "H -1.353 -1.010 0.867"], "the products' complex": ["O -2.007 -0.449 1.871", "Si -1.835 -1.798 0.982", "F -2.151 -2.983 2.040", "F -3.117 -1.899 -0.011", "O -0.493 -2.013 0.198", "Si 2.280 0.356 0.600", "O 1.539 1.640 1.292", "O 1.732 -1.075 1.151", "O 3.840 0.560 1.069", "O 2.199 0.423 -1.037", "O 0.023 -0.829 -2.057", "O -1.112 1.824 0.759", "O -1.500 1.416 -1.863", "H -1.687 0.410 1.484", "H 0.573 1.757 1.110", "H 0.862 -1.450 0.792", "H 4.486 -0.105 0.790", "H 1.454 -0.051 -1.488", "H 0.049 -1.442 -2.806", "H -0.228 -1.367 -1.240", "H -1.571 2.630 1.041", "H -1.270 1.742 -0.224", "H -0.964 0.601 -2.034", "H -1.100 2.103 -2.419"]}, "run_times": ["search by a learned potential (OrbMol-v2) plus a model of solvation (24 atoms): 801 s on 32 vCPUs (AMD EPYC).", "convergence of saddles, with the descents to their ends, by B3LYP-D4 in C-PCM water, in PySCF, 4 runs (24 atoms): 691 to 1,032 s each on 8 vCPUs (AMD EPYC).", "relaxation of the lowest candidates by B3LYP-D4 in C-PCM water, in PySCF, 3 runs (24 atoms): 392 to 448 s each on 8 vCPUs (AMD EPYC).", "vibrations by B3LYP-D4 in C-PCM water, in PySCF, 6 runs (13 to 24 atoms): 144 to 1,045 s each on 16 vCPUs (AMD EPYC, Intel Xeon).", "search by a learned potential (OrbMol-v2) plus a model of solvation, 2 runs (11 to 13 atoms): 153 to 298 s each on 16 vCPUs (AMD EPYC).", "relaxation of the lowest candidates by B3LYP-D4 in C-PCM water, in PySCF, 5 runs (3 to 13 atoms): 17 to 459 s each on 4 vCPUs (AMD EPYC).", "vibrations by B3LYP-D4 in C-PCM water, in PySCF, 4 runs (3 to 11 atoms): 7 to 101 s each on 4 vCPUs (AMD EPYC).", "search by a learned potential (OrbMol-v2) plus a model of solvation, 3 runs (3 to 9 atoms): 10 to 208 s each on 4 vCPUs (AMD EPYC).", "def2-TZVPD single points in PySCF, in four functionals in SMD water, and in ωB97M-V also in C-PCM and a vacuum, 10 runs (3 to 24 atoms): 18 to 1,418 s each on 4 vCPUs (AMD EPYC, Intel Xeon)."]}